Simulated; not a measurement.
{"formula": "CuBeGaSe3", "space_group": "Cm", "property": "Seebeck coefficient against doping and temperature", "of": {"carriers": "holes"}, "method": {"name": "Boltzmann equation at a constant relaxation time, on HSE06's bands with spin–orbit coupling, as our own script fitted them to its levels and r²SCAN's", "program": "The DFT code and BoltzTraP2 26.3.1"}, "notes": ["BoltzTraP2 interpolated the bands from 438 k-points that symmetry leaves distinct, and misses further points near the edges by about 1 meV.", "Each mass is that of one parabolic band with as many holes and the same conductivity or Seebeck coefficient.", "While one sign of carrier conducts, the coefficient depends on how the relaxation time changes with energy, and not on its length. The second set of values has scattering in proportion to the density of states, which in doped crystals missed measurements by more, nearly always falling short, and sometimes had the wrong sign.", "The highest power factor is sought among the dopings of 10¹⁷ to 10²¹ per cm³ that give the coefficient the carriers' own sign, and leave the Fermi level within 0.5 eV of the gap.", "Doping only moves the Fermi level in the static crystal's bands, which is crude at 10²¹ per cm³. Phonon drag and polarons are left out, and whether the crystal can be so doped or so heated isn't calculated.", "The remaining notes are on the crystal's structure and ground state.", "r²SCAN puts Cu's and Ag's filled d levels too high, so such a compound's gap is typically 0.6 to 1.1 eV too narrow, and can close."], "caution": "Some of these results are doubtful; see the notes after them.", "structure": {"cell": {"a": 12.736, "b": 3.841, "c": 5.482, "beta": 115.42}, "sites": [["Cu", "2a", 0, 0, 0], ["Be", "2a", 0.3395, 0, 0.3417], ["Ga", "2a", 0.6694, 0, 0.6829], ["Se", "2a", 0.1771, 0, 0.4139], ["Se", "2a", 0.4933, 0, 0.7338], ["Se", "2a", 0.8373, 0, 0.1153]], "relaxed_in": "r²SCAN", "starting_structure": "a calculated one, made by putting other elements into a structure from the Materials Project or the Crystallography Open Database and relaxing it with the learned potential PET-OMat"}, "values": {"net_doping_per_cm3": [1e+18, 1e+19, 1e+20, 1e+21], "seebeck_coefficient_microvolt_per_K": {"300 K": [559, 361, 167, 28], "600 K": [624, 426, 229, 58], "900 K": [662, 464, 266, 86]}, "seebeck_coefficient_with_scattering_by_density_of_states_microvolt_per_K": {"300 K": [524, 330, 151, 14], "600 K": [602, 404, 209, 32], "900 K": [638, 439, 242, 52]}, "seebeck_coefficient_by_axis_microvolt_per_K": {"best conducting": {"300 K": [560, 362, 168, 29], "600 K": [624, 426, 229, 59], "900 K": [663, 464, 267, 87]}, "second": {"300 K": [554, 357, 164, 25], "600 K": [619, 421, 224, 50], "900 K": [655, 457, 259, 73]}, "third": {"300 K": [579, 387, 222, 49], "600 K": [690, 493, 297, 121], "900 K": [766, 569, 372, 211]}}, "conductivity_over_relaxation_time_1e18_per_ohm_m_s": {"300 K": [0.047, 0.47, 4.5, 35], "600 K": [0.043, 0.43, 4.2, 33], "900 K": [0.039, 0.39, 3.8, 31]}, "conductivity_over_relaxation_time_by_axis_1e18_per_ohm_m_s": {"best conducting": {"300 K": [0.12, 1.1, 11, 85], "600 K": [0.1, 1.0, 10, 82], "900 K": [0.096, 0.96, 9.4, 77]}, "second": {"300 K": [0.026, 0.26, 2.4, 17], "600 K": [0.023, 0.23, 2.2, 16], "900 K": [0.02, 0.2, 2.0, 15]}, "third": {"300 K": [0.00041, 0.004, 0.04, 0.87], "600 K": [0.00055, 0.0055, 0.058, 0.93], "900 K": [0.00073, 0.0074, 0.077, 1.2]}}, "undoped_seebeck_coefficient_microvolt_per_K": {"900 K": -486}, "undoped_seebeck_coefficient_with_scattering_by_density_of_states_microvolt_per_K": {"900 K": -931}, "undoped_seebeck_coefficient_by_axis_microvolt_per_K": {"best conducting": {"900 K": -206}, "second": {"900 K": -756}, "third": {"900 K": -1017}}, "undoped_conductivity_over_relaxation_time_1e18_per_ohm_m_s": {"900 K": 0.00011}, "undoped_conductivity_over_relaxation_time_by_axis_1e18_per_ohm_m_s": {"best conducting": {"900 K": 0.00019}, "second": {"900 K": 8.9e-05}, "third": {"900 K": 5.3e-05}}, "undoped_carriers_of_each_sign_per_cm3": {"900 K": 770000000000000.0}, "fermi_level_below_the_valence_band_top_eV": {"300 K": [-0.1, -0.04, 0.03, 0.24], "600 K": [-0.26, -0.14, -0.01, 0.23], "900 K": [-0.43, -0.26, -0.07, 0.21]}, "conductivity_mass_in_electron_masses": {"300 K": [0.6, 0.6, 0.62, 0.82], "600 K": [0.66, 0.66, 0.68, 0.85], "900 K": [0.72, 0.72, 0.74, 0.91]}, "seebeck_mass_in_electron_masses": {"300 K": [1.7, 1.7, 1.5, 0.94], "600 K": [1.4, 1.4, 1.3, 0.98], "900 K": [1.2, 1.2, 1.2, 1.0]}, "highest_power_factor_over_relaxation_time_1e10_W_per_m_K2_s": {"300 K": 13, "600 K": 24, "900 K": 33}, "doping_at_that_power_factor_per_cm3": {"300 K": 1e+20, "600 K": 2e+20, "900 K": 3e+20}, "seebeck_coefficient_at_that_power_factor_microvolt_per_K": {"300 K": 167, "600 K": 171, "900 K": 173}, "gap_of_these_bands_eV": 1.78}, "ground_state": {"method": "r²SCAN", "program": "dft", "energy_above_hull_meV_per_atom": 27, "magnetic_order": "none"}, "notes_on_the_results": {"notes": ["The bands are r²SCAN's, corrected by a fit to HSE06's own levels at 50 k-points. Near the edges the fit misses a point that is left out of it by about 2 meV, on average.", "The bands have a gap of 1.78 eV, against a gap of 1.03 eV in r²SCAN with spin–orbit coupling.", "Within 0.3 eV of their top, the valence bands have maxima at Γ (one valley).", "The undoped values hang on the gap, and the coefficient above all on the assumption that electrons and holes have the same relaxation time. At 900 K they hold only for a perfect crystal, since a real one's defects can outnumber so few carriers. At 900 K the coefficient can be tens of μV/K off, since the sums count no state over 18 kT from the Fermi level. At 300 and 600 K the gap is too wide for the sums to give them.", "The values without an axis are for grains of all orientations side by side. In so low a symmetry the axes are the conductivity's principal ones, which are found anew at each doping and temperature. It can conduct under 5% as well along the third as it does at best, so the coefficient there is of little use."], "on_the_method": {"known_error": "In our only tests with gaps over 1 eV in r²SCAN, on three oxides and TiCoSb, whose gaps reach 2.2 eV, it fell short of all 14 measured coefficients, typically by a third."}}, "run_times": {"this_property": ["r²SCAN+SOC single point with band energies, 4 runs (6 atoms, 72 k-points): from 20 s (bands at 104 k-points) to 26 s (bands at 133 k-points) on 16 vCPUs (AMD EPYC), summing to 90 s.", "r²SCAN+SOC single point with band energies, 3 runs (6 atoms, 72 k-points): from 26 s (bands at 24 k-points) to 37 s (bands at 18 k-points) on 4 vCPUs (AMD EPYC), summing to 97 s.", "Gaussian-process model of a hybrid's correction to the bands, 3 runs: 2 s each on 4 vCPUs (Intel Xeon), summing to 6 s.", "HSE06+SOC single point with band energies, 2 runs (6 atoms, 50 k-points, light settings): 1.7 min (bands at 14 k-points) and 1.8 min (bands at 18 k-points) on 16 vCPUs (AMD EPYC).", "BoltzTraP2, band interpolation and Boltzmann transport (6 atoms, 10 bands, 438 irreducible k-points): 34 s on 4 vCPUs (Intel Xeon).", "BoltzTraP2, band interpolation and search for valleys (6 atoms, 10 bands, 438 irreducible k-points): 25 s on 4 vCPUs (Intel Xeon).", "Together these used 91 vCPU-minutes."]}}